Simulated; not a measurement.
{"formula": "ZnGeP2", "space_group": "P-4m2", "property": "phonon spectrum", "method": {"name": "harmonic phonons by finite displacements in r²SCAN", "program": "The DFT code for the forces and phonopy 4.13 for the interpolation, with our own scripts for the force constants and sums", "known_error": "In our tests of r²SCAN on insulators without moments, the highest optical frequency at Γ, without any longitudinal shift, was typically 1.3% from the measured one (91 crystals) and the entropy at 298 K 1.2% (62), with nine in ten within about 6 and 4%, but one soft polar mode was 30% too low."}, "notes": ["The force constants are from frozen waves at 8 distinct wavevectors, on a superlattice that is at least 10 Å across.", "The LO–TO splitting is from Born charges and ε∞ found by perturbation theory with r²SCAN.", "The optical frequencies at Γ are without the shift of the longitudinal modes.", "The sums over the modes are given whether or not the crystal survives to each temperature, and leave out anharmonicity and thermal expansion.", "An instability between the calculated wavevectors could be missed, as could a weak one to a uniform strain.", "The Debye temperature is that of a Debye spectrum with the same mean frequency, and can lie far from the usual one, which rests on the sound waves.", "The dispersion's lines are in the reciprocal axes of the conventional cell, and run from Γ up to the wave that doubles the primitive cell. A point with * is interpolated, which is least sure for the lowest branches, and can make a real mode imaginary. At ζ = 0 the longitudinal modes have their shift for that direction."], "caution": "The crystal's structure or ground state is in some doubt; see the notes after the results.", "values": {"has_imaginary_modes": false, "highest_frequency_cm-1": 406, "optical_frequencies_at_gamma_cm-1": [102, 102, 227, 341, 341, 354, 354, 365, 379], "highest_longitudinal_frequency_at_gamma_cm-1": 399, "frequencies_at_zone_boundary_cm-1": {"R": [74, 79, 82, 90, 217, 229, 341, 342, 352, 352, 373, 376], "Z": [83, 83, 94, 94, 155, 165, 338, 338, 354, 354, 361, 406], "X": [88, 100, 129, 130, 188, 193, 334, 336, 338, 350, 376, 395], "M": [98, 110, 110, 114, 244, 244, 342, 348, 348, 349, 357, 373], "A": [116, 137, 146, 146, 214, 214, 318, 326, 350, 350, 373, 388]}, "dispersion_cm-1": {"(ζ, 0, 0)": {"ζ = 0": [0, 0, 0, 102, 102, 227, 341, 343, 353, 365, 378, 379], "ζ = 1/8*": [32, 41, 65, 103, 117, 223, 337, 341, 353, 368, 374, 379], "ζ = 1/4*": [59, 80, 105, 117, 142, 213, 328, 340, 353, 363, 370, 386], "ζ = 3/8*": [79, 103, 111, 136, 168, 204, 326, 338, 350, 351, 373, 393], "ζ = 1/2": [88, 100, 129, 130, 188, 193, 334, 336, 338, 350, 376, 395]}, "(ζ, ζ, 0)": {"ζ = 0": [0, 0, 0, 102, 102, 227, 341, 343, 353, 365, 378, 379], "ζ = 1/8*": [53, 56, 86, 116, 120, 218, 332, 344, 352, 370, 370, 379], "ζ = 1/4": [90, 93, 127, 144, 165, 207, 322, 346, 350, 355, 372, 379], "ζ = 3/8*": [101, 108, 119, 127, 221, 229, 330, 344, 347, 355, 365, 375], "ζ = 1/2": [98, 110, 110, 114, 244, 244, 342, 348, 348, 349, 357, 373]}, "(0, 0, ζ)": {"ζ = 0": [0, 0, 0, 102, 102, 230, 341, 341, 353, 353, 365, 399], "ζ = 1/8*": [28, 28, 44, 102, 102, 226, 341, 341, 354, 354, 364, 400], "ζ = 1/4*": [53, 53, 86, 102, 102, 212, 339, 339, 354, 354, 363, 403], "ζ = 3/8*": [73, 73, 98, 98, 125, 189, 338, 338, 354, 354, 362, 405], "ζ = 1/2": [83, 83, 94, 94, 155, 165, 338, 338, 354, 354, 361, 406]}}, "density_of_states": {"bin_width_cm-1": 25, "percent_of_modes": [0, 1, 2, 10, 15, 7, 2, 4, 9, 1, 0, 0, 1, 22, 18, 9, 0]}, "mean_frequency_cm-1": 245, "mean_frequency_by_element_cm-1": {"Zn": 162, "Ge": 193, "P": 312}, "debye_temperature_of_the_mean_frequency_K": 470, "widest_gap_cm-1": 74, "branch_groups": [{"branches": 6, "range_cm-1": [0, 244], "kinetic_energy_percent": {"Zn": 43, "Ge": 39, "P": 18}}, {"branches": 6, "range_cm-1": [318, 406], "kinetic_energy_percent": {"P": 82, "Ge": 11}}], "zero_point_energy_meV_per_atom": 45.5, "vibrational_free_energy_meV_per_atom": {"50 K": 45, "100 K": 43, "200 K": 29, "298 K": 7, "600 K": -103, "1000 K": -306}, "vibrational_entropy_J_per_K_mol_atoms": {"50 K": 2.1, "100 K": 7.4, "200 K": 17.9, "298 K": 26.1, "600 K": 42.3, "1000 K": 54.8}, "isochoric_heat_capacity_J_per_K_mol_atoms": {"50 K": 4.7, "100 K": 11.1, "200 K": 18.9, "298 K": 21.8, "600 K": 24.1, "1000 K": 24.6}, "isochoric_specific_heat_at_298_K_J_per_g_K": 0.436, "mean_on_site_force_constant_N_per_m": {"Zn": 131, "Ge": 201, "P": 194}, "rms_displacement_along_one_axis_at_298_K_Å": {"Zn": 0.092, "Ge": 0.078, "P": 0.08}, "rms_displacement_along_one_axis_at_0_K_Å": {"Zn": 0.045, "Ge": 0.04, "P": 0.047}, "rms_displacement_by_axis_at_298_K_Å": {"Zn": {"c": 0.091, "perpendicular to c": 0.092}, "Ge": {"c": 0.08, "perpendicular to c": 0.078}, "P": {"c": 0.079, "perpendicular to c": 0.08}}}, "measured": ["Measured on ZnGeP2 (tetragonal, I-42d): Debye temperature 428 K (single crystal).", "Measured on ZnGeP2 (chalcopyrite, I-42d): Debye temperature 428 K (calorimetric, 0 K value, low-temperature specific heat).", "Measured on ZnGeP2 (I-42d): heat capacity 78.4 J/(mol K) (single crystal).", "Measured on ZnGeP2 (I-42d): heat capacity 92.8 J/(mol K) (single crystal).", "Measured on ZnGeP2 (I-42d): heat capacity 78.4 J/(mol K), or 19.6 J/(K·mol of atoms) (single crystal).", "Measured on ZnGeP2 (I-42d): highest zone-centre phonon 399 cm⁻¹ (optical phonon spectroscopy).", "Measured on ZnGeP2 (I-42d): standard entropy 121.4 J/(mol K).", "Measured on ZnGeP2 (I-42d): standard entropy 121.4 J/(mol K), or 30.35 J/(K·mol of atoms)."], "structure": {"cell": {"a": 3.806, "c": 5.483}, "sites": [["Zn", "1a", 0, 0, 0], ["Ge", "1c", 0.5, 0.5, 0.5], ["P", "2g", 0, 0.5, 0.247]], "relaxed_in": "r²SCAN", "starting_structure": "a calculated one from the Materials Project"}, "ground_state": {"method": "r²SCAN", "program": "dft", "energy_above_hull_meV_per_atom": 28, "magnetic_order": "none"}, "notes_on_the_results": {"notes": ["The zone's boundary is listed only where a wave doubles the cell. The softest mode there has 75% of its kinetic energy on Zn and 25% on P, and moves the atoms mostly perpendicular to c. Zn moves furthest.", "The remaining notes are on the crystal's structure and ground state.", "The crystal lies 28 meV per atom above another structure of this formula, a measured one (COD 2310649) in space group I-42d.", "In r²SCAN, a gap as narrow as this crystal's is often half the real one, or less."]}, "run_times": {"this_property": ["r²SCAN single point, 7 runs (4 atoms, 768 k-points): 18 to 35 s each on 4 vCPUs (AMD EPYC), summing to 3.5 min.", "r²SCAN single point, 21 runs: from 13 s (8 atoms, 384 k-points) to 32 s (16 atoms, 192 k-points) on 16 vCPUs (AMD EPYC), summing to 7.0 min.", "r²SCAN DFPT permittivity and Born charges with their ground state (4 atoms, 490 k-points, further k-points of its own for the field's response): 62 s on 4 vCPUs (AMD EPYC).", "phonopy, phonon spectrum and thermal properties from given force constants (4 atoms): 2 s on 4 vCPUs (AMD EPYC).", "phonopy, phonon density of states from given force constants (4 atoms): 2 s on 4 vCPUs (AMD EPYC).", "phonopy, phonon dispersion from given force constants (4 atoms): 2 s on 4 vCPUs (AMD EPYC).", "Together these used 2.2 vCPU-hours."]}}